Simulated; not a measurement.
{"formula": "Rb3OI", "space_group": "P6_3/mmc", "property": "spin–orbit splittings at the band edges", "method": {"name": "r²SCAN with spin–orbit coupling", "program": "dft", "known_error": "In our tests on 11 semiconductors with no atom heavier than tellurium, r²SCAN's split-off energies were typically 5% under the measured ones (in Carrier and Wei, arXiv:cond-mat/0403409), while its gaps are usually too narrow, and its spin splittings have had only one test against measurement (Sakano et al., arXiv:1205.3005)."}, "notes": ["The bands, and so the gap, were made self-consistent with spin–orbit coupling, with no atom moved.", "The crystal has an inversion, which with time reversal keeps every level twofold, so no band's spins are split."], "caution": "The crystal's structure or ground state is in some doubt; see the notes after the results.", "values": {"r²SCAN_gap_without_the_coupling_eV": 1.16, "r²SCAN_gap_with_the_coupling_eV": 1.16, "valence_top_at": "Γ", "conduction_bottom_at": "Γ", "valence_spin_splitting_meV": 0, "valence_spin_splitting_coefficient_α_eV_Å": 0, "conduction_spin_splitting_meV": 0, "conduction_spin_splitting_coefficient_α_eV_Å": 0}, "structure": {"cell": {"a": 7.791, "c": 19.531}, "sites": [["Rb", "6h", 0.4833, 0.9666, 0.25], ["Rb", "12k", 0.166, 0.332, 0.0812], ["O", "2a", 0, 0, 0], ["O", "4f", "1/3", "2/3", 0.1599], ["I", "2b", 0, 0, 0.25], ["I", "4f", "1/3", "2/3", 0.5854]], "relaxed_in": "r²SCAN+rVV10", "starting_structure": "a calculated one from the Materials Project"}, "ground_state": {"method": "r²SCAN+rVV10", "program": "dft", "energy_above_hull_meV_per_atom": 0, "magnetic_order": "none"}, "notes_on_the_results": {"notes": ["Without the coupling, neither edge is a threefold level that lies clear of the other bands, so no split-off energy is given.", "The remaining notes are on the crystal's structure and ground state.", "At its size, the gap in r²SCAN+rVV10 is typically 20 to 40% too narrow, by our tests, and can be under half the real one."]}, "run_times": {"this_property": ["r²SCAN single point (30 atoms, 18 k-points): 23 s on 4 vCPUs (AMD EPYC).", "r²SCAN single point (30 atoms, 50 k-points): 14 s on 16 vCPUs (AMD EPYC).", "r²SCAN single point with band energies (30 atoms, 18 k-points, bands at 34 k-points): 30 s on 16 vCPUs (AMD EPYC).", "r²SCAN single point with band energies (30 atoms, 18 k-points, bands at 3 k-points): 34 s on 4 vCPUs (AMD EPYC).", "r²SCAN+SOC single point with band energies (30 atoms, 18 k-points, with a search for the band edges over many further k-points): 27 s on 16 vCPUs (AMD EPYC).", "Together these used 23 vCPU-minutes."]}}